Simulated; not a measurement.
{"formula": "Cs2AgGdCl6", "space_group": "Fm-3m", "property": "Bader charges", "method": {"name": "r²SCAN+rVV10, with Bader's analysis of the density", "program": "our DFT code", "known_error": "In our tests on over 100 crystals, our DFT code's and VASP's mean charges of an element differed by 0.01 e in the median, and by about 0.3 e at most, in perchlorates, where our DFT code's match a calculation with all the electrons."}, "notes": ["A Bader charge is not an oxidation state: in a salt it's usually smaller, and in an alloy it also counts how the atoms share the space.", "Our own script averages the atoms' charges, and gives any maximum of the density on a bond between two like atoms of a non-metal or metalloid to those atoms.", "The remaining notes are on the crystal's structure and ground state.", "The gap of a halide in r²SCAN+rVV10 is typically 25 to 35% too narrow, by our tests.", "r²SCAN+rVV10 can choose the wrong magnetic order, or give one to a crystal that really has none."], "caution": "The crystal's structure or ground state is in some doubt; see the notes after the results.", "structure": {"cell": {"a": 10.677}, "sites": [["Cs", "8c", 0.25, 0.25, 0.25], ["Ag", "4a", 0, 0, 0], ["Gd", "4b", 0.5, 0.5, 0.5], ["Cl", "24e", 0.2522, 0, 0]], "relaxed_in": "r²SCAN+rVV10", "starting_structure": "a calculated one from the Materials Project"}, "values": {"mean_charges_e": {"Cs": 0.89, "Ag": 0.65, "Gd": 2.07, "Cl": -0.75}, "mean_basin_volumes_Å3": {"Cs": 38.8, "Ag": 18.4, "Gd": 15.8, "Cl": 32.1}}, "ground_state": {"method": "r²SCAN+rVV10", "program": "our DFT code", "energy_above_hull_meV_per_atom": 0, "magnetic_order": "ferromagnetic", "kind_of_order_is_decided_in_this_method": false}, "notes_on_the_results": {"notes": ["The remaining notes are on the crystal's structure and ground state.", "The magnetic order is undecided, since the lowest states are too close to rank with confidence. The spins lie 7.5 Å or more apart and hardly couple, so they would be paramagnetic at all but the lowest temperatures."]}, "run_times": {"this_property": ["Our DFT code, r²SCAN+rVV10 single point with Bader charges (10 atoms, 128 k-points, spin-polarised): 37 s on 4 vCPUs (AMD EPYC)."]}}